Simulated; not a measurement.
{"formula": "CsKMg2Bi2", "space_group": "P4mm", "property": "band gap", "method": {"name": "HSE06, without phonons or spin–orbit coupling, but for the values that name the coupling", "program": "dft", "known_error": "In our tests on 56 compounds of Tl, Pb or Bi, HSE06 without spin–orbit coupling missed the measured gap by 0.5 eV on average, and was usually too wide."}, "notes": ["The change that spin–orbit coupling makes to the gap is from HSE06 made self-consistent with it.", "The gap with the coupling is the one to compare with measurement.", "In our tests on 16 gaps under 4 eV, HSE06 with the coupling was 0.2 eV narrower than measured on average, and it can be 1 eV narrower in an ionic crystal.", "The remaining notes are on the crystal's structure and ground state.", "The ground state's two gaps alone don't show whether spin–orbit coupling has inverted the bands."], "caution": "Some of these results are doubtful; see the notes after them.", "structure": {"cell": {"a": 4.938, "c": 8.839}, "sites": [["Cs", "1a", 0, 0, 0], ["K", "1b", 0.5, 0.5, 0.307], ["Mg", "2c", 0.5, 0, 0.636], ["Bi", "1a", 0, 0, 0.4422], ["Bi", "1b", 0.5, 0.5, 0.8251]], "relaxed_in": "r²SCAN+rVV10", "starting_structure": "a calculated one from the Open Quantum Materials Database"}, "values": {"band_gap_eV": 0.94, "gap_type": "indirect", "valence_top_at": "Z", "conduction_bottom_at": "Γ", "least_direct_gap_eV": 1.03, "least_direct_gap_at": "Γ", "band_gap_with_spin_orbit_eV": 0.31, "least_direct_gap_with_spin_orbit_eV": 0.42}, "ground_state": {"method": "r²SCAN+rVV10", "program": "dft", "energy_above_hull_meV_per_atom": 13, "band_gap_eV": 0.84, "band_gap_with_spin_orbit_eV": 0.29, "magnetic_order": "none"}, "notes_on_the_results": {"notes": ["In so narrow a gap the coupling may have inverted the bands, which this calculation doesn't check."]}, "run_times": {"this_property": ["HSE06 single point (6 atoms, 64 k-points): 14 s on 16 vCPUs (Intel Xeon).", "HSE06+SOC single point (6 atoms, 64 k-points): 2.6 min on 16 vCPUs (Intel Xeon).", "HSE06+SOC single point with band energies (6 atoms, 64 k-points, bands at 3 k-points): 84 s on 16 vCPUs (AMD EPYC).", "Together these used 67 vCPU-minutes."]}}